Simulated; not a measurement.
{"formula": "Sc3HfAu4", "space_group": "R-3m", "property": "optical response and colour of a metal", "method": {"name": "r²SCAN", "program": "dft", "known_error": "In our tests on 21 metals, its reflectance near 633 nm missed the measured one by 4 percentage points in the median, but by 19 to 28 in copper, TiN and AuAl₂, and in an earlier test by 38 in VN."}, "notes": ["The spectrum is that of independent particles, without local fields or spin–orbit coupling. The free electrons' damping isn't calculated, but taken as 0.1 eV. The transitions between bands are smeared by 0.1 eV, and their lifetimes, which would smooth peaks and dips, are left out.", "A reflectance is a flat surface's at normal incidence, and the colour is that of its mirror reflection in daylight. They and ε are means over polarisations. The film is free-standing and has that mean ε, and the sunlight is AM1.5G. The sphere is far smaller than the wavelength, and a value for a range is a mean over photon energy. The dip is the lowest clear local minimum from 390 to 750 nm, and its place is only rough.", "r²SCAN puts the filled d bands of Au too high, so any transitions from them begin too low, in a true metal by some tenths of an eV.", "The lowest plasmon is taken as the first energy at which ε₁ rises through zero with an ε₂ under 2, or under 5 if that zero is sharp. The strongest peak of energy loss can lie far higher. Over 8 eV ε₁ often grazes zero, so the plasmon can be many eV wide, and another zero could have counted. Its energy hasn't been tested against measurement."], "structure": {"cell": {"a": 4.791, "c": 23.47}, "sites": [["Sc", "3a", 0, 0, 0], ["Sc", "6c", 0, 0, 0.2526], ["Hf", "3b", 0, 0, 0.5], ["Au", "6c", 0, 0, 0.1287], ["Au", "6c", 0, 0, 0.3775]], "relaxed_in": "r²SCAN", "starting_structure": "a calculated one from the Alexandria database"}, "values": {"unscreened_plasma_energy_of_free_electrons_eV": 4.75, "least_unscreened_plasma_energy_over_polarisations_eV": 4.62, "polarisation_of_plasmon_and_onset": "none, as they are those of the mean ε", "lowest_plasmon_eV": 12.15, "interband_onset_eV": null, "reflectance_percent": {"450 nm": 29, "550 nm": 32, "633 nm": 46, "650 nm": 48}, "permittivity_at_633_nm": {"ε1": -2.5, "ε2": 7.2}, "dip_in_reflectance": {"wavelength_nm": 480, "reflectance_percent": 28}, "interband_ε2": {"0.5 eV": 60, "0.75 eV": 33, "1 eV": 14, "1.25 eV": 8.5, "1.5 eV": 7.8, "2 eV": 6.7, "3 eV": 7.2, "5 eV": 7.5}, "plasmonic_quality_−ε1/ε2_at_633_nm": 0.35, "colour_CIELAB": {"L*": 65, "a*": 11, "b*": 8, "C*": 14}, "sunlight_absorbed_by_an_opaque_piece_percent": 43, "daylight_through_a_10_nm_film_percent": 55, "width_of_hyperbolic_range_eV": 0.0, "absorption_of_a_small_sphere_in_water_um2_per_um3": {"400 to 700 nm": 24, "700 to 1350 nm": 9.6}, "mean_interband_ε2_from_800_to_2500_nm": 22}, "ground_state": {"method": "r²SCAN", "program": "dft", "energy_above_hull_meV_per_atom": 46, "magnetic_order": "none"}, "notes_on_the_results": {"notes": ["The free electrons' plasma energy is 4.75 eV (4.8 across c and 4.6 along c). The mean ε₁ first rises through zero at 2.21 eV, but with an ε₂ of 5.9 that is too damped to count as a plasmon. The lowest zero that is sharp, or has little loss, is the plasmon at 12.15 eV.", "Up to 8 eV, the mean ε₂ of the transitions between bands has local peaks of 9.0 at 4.0 eV and 15 at 5.7 eV. It is already over 1 at 0.3 eV, the lowest energy that is looked at, so no onset is given. A clear window, in which it stays under 1 just above the plasmon, is looked for only where the plasmon lies under 5 eV.", "Between 0.5 and 5 eV, a small sphere of it in water absorbs with its most prominent peak at 2.12 eV, where its cross-section for each volume is 31 μm² per μm³ and ε is −1.1 + 6.2i. The sphere's plasmon needs ε₁ near −3.5 and a small ε₂.", "From 5.80 eV to 5.89 eV, ε₁ is negative for one polarisation and positive for another. But to count as hyperbolic it has to be larger in size than ε₂ in both, and no such range is 0.05 eV wide. Within that stretch it comes nearest at 5.85 eV, where ε is −0.63 + 14i across c and 0.56 + 14i along c."]}, "run_times": {"this_property": ["r²SCAN single point with independent-particle optics (8 atoms, 500 k-points, 135 bands, k·p interpolation between the k-points): 99 s on 4 vCPUs (AMD EPYC)."]}}